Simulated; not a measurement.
{"material": "amorphous Hf₅₉Al₄₁ oxide", "family": "amorphous high-κ oxides", "design": {"base": "Hf", "second": "Al", "second_percent": 41, "third": null, "third_percent": 0, "fourth": null, "fourth_percent": 0, "nitrogen": 0}, "nominal_atomic_percent": {"Al": 14.67, "Hf": 21.11, "O": 64.22}, "method": "One cell of this glass, which learned potentials quenched from the melt and DFT then relaxed. One cell's values scatter about the glass's. Springs kept the hot anions from pairing. So fast a quench leaves more disorder than a real glass has, and the composition may really crystallise or unmix. VASP then calculated the cells in r²SCAN+rVV10 at one k-point, without spin. A cell counts as relaxed if no force is over 0.15 eV/Å. A learned potential proposes how the ions follow a strain or a field, and directions in which it slides are pinned. That can leave one cell's modulus a fifth too high. The moduli are Voigt's averages, an upper bound. Neighbours are counted within 1.32 times the cation's usual distance to its three nearest anions, and their means are over the cations. The mean bond length averages each kind of bond's median. The formation energy is from the elements' crystals and molecules, whose runs had their own cutoff and k-meshes, with no correction. The electrons' responses are plain r²SCAN's. The spectrum is of independent electrons on a finer mesh, with the empty bands raised by HSE06's shift. Tauc's line is fitted where α is 30,000 to 200,000 per cm, and no gap is given where it ends well below the cells' lowest transitions. The index is at 633 nm, from ε∞ in a finite field, with that spectrum's dispersion.", "check_against_measurements": {"summary": "Against measurements on dense films and bulk glasses of oxides and oxynitrides, this method's mean error, and its root-mean-square error in a change, were: density 1% low and 5% (45 cases); Young's modulus 18% low and 21% (29 cases); index 1% high and 3% (34 cases); dielectric constant κ 3% low and 37% (76 cases); Tauc gap 13% low and 23% (31 cases, and 1 with no value). Over amorphous materials of all sorts, they were 1% high and 2% for 50 bond lengths, and 1% high and 13% for 53 coordination numbers. No formation energy or thermal conductivity was compared.", "properties": {"density": {"bar": "met", "least_change_taken_as_resolved": "12%"}, "Young's modulus": {"bar": "missed, with an error in a change of 21% (23% among films), against a bar of 11% and 64% for predicting no change", "least_change_taken_as_resolved": "26%"}, "refractive index": {"bar": "missed, with an error in a change of 4.1% among films, against a bar of 3.5% and 19% for predicting no change", "least_change_taken_as_resolved": "7%"}, "dielectric constant κ": {"bar": "missed, with an error in a change of 37% (45% among films), against a bar of 15% and 90% for predicting no change", "least_change_taken_as_resolved": "57%"}, "Tauc gap": {"bar": "missed, with an error in a change of 23%, against a bar of 9% and 39% for predicting no change", "least_change_taken_as_resolved": "26%"}, "mean bond length": {"bar": "missed, with an error in a change of 2.7% among films, against a bar of 2% and 22% for predicting no change", "least_change_taken_as_resolved": "4%"}, "mean coordination number": {"bar": "missed, with an error in a change of 13% (15% among films), against a bar of 10% and 69% for predicting no change", "least_change_taken_as_resolved": "17%"}}}, "atoms_in_the_cell": {"Al": 14, "Hf": 21, "O": 63}, "density_g_per_cm3": 7.786, "youngs_modulus_gpa": 153.607, "mean_coordination": 5.829, "mean_bond_length_angstrom": 2.013, "formation_energy_ev_per_atom": -3.525, "static_dielectric_constant": 20.276, "refractive_index": 2.002, "tauc_gap_ev": 5.434, "bulk_modulus_gpa": 123.101, "shear_modulus_gpa": 59.444, "electronic_dielectric_constant": 3.906, "hse06_gap_between_levels_at_gamma_ev": 5.005, "failures": [], "structure_from_the_learned_potential": {"cubic_cell_side_angstrom": 10.36, "positions_angstrom": {"Al": [[5.457, 0.363, 8.744], [0.213, 9.873, 6.297], [1.035, 8.056, 9.247], [2.421, 0.472, 8.689], [3.254, 6.816, 0.507], [2.97, 9.145, 6.799], [5.167, 0.365, 1.617], [9.878, 5.245, 9.206], [0.375, 2.987, 0.521], [3.729, 1.528, 4.138], [9.156, 3.718, 2.855], [0.87, 1.205, 3.37], [2.246, 5.977, 7.856], [3.062, 1.531, 0.775]], "Hf": [[7.865, 1.718, 0.509], [7.658, 6.346, 4.335], [3.903, 3.738, 9.21], [8.21, 9.267, 8.176], [1.954, 3.535, 5.892], [5.387, 7.25, 8.055], [8.719, 1.595, 5.072], [6.085, 3.575, 2.661], [8.006, 9.023, 2.79], [0.141, 6.999, 5.482], [4.515, 5.803, 5.229], [5.537, 2.214, 6.411], [0.009, 6.555, 1.84], [2.457, 8.629, 3.517], [7.235, 4.909, 7.139], [5.659, 9.666, 5.163], [7.049, 6.02, 0.033], [0.14, 10.101, 0.777], [9.437, 2.445, 8.035], [2.766, 4.183, 2.561], [5.242, 7.375, 2.372]], "O": [[3.098, 5.643, 9.515], [2.652, 4.027, 7.687], [6.042, 9.344, 2.093], [3.862, 6.156, 7.02], [9.137, 5.416, 3.132], [5.765, 5.127, 8.661], [1.145, 7.006, 3.519], [3.535, 10.029, 4.722], [1.252, 5.558, 6.253], [8.491, 4.253, 8.6], [3.604, 3.273, 0.867], [7.357, 0.785, 9.199], [7.263, 7.083, 1.83], [3.578, 2.263, 5.92], [0.518, 6.457, 8.497], [2.553, 2.012, 9.452], [0.406, 3.734, 9.295], [7.678, 3.234, 3.798], [4.357, 3.138, 3.35], [1.727, 9.777, 9.948], [1.14, 9.935, 2.635], [2.452, 7.92, 8.123], [7.769, 2.766, 6.637], [3.662, 0.842, 2.368], [5.909, 5.535, 3.514], [9.638, 8.409, 1.648], [9.053, 3.198, 1.183], [9.728, 8.96, 9.433], [5.712, 4.154, 5.928], [7.75, 0.018, 4.348], [4.562, 0.56, 0.008], [6.207, 9.023, 8.73], [3.712, 5.771, 1.914], [6.521, 8.085, 4.093], [4.041, 7.405, 4.093], [9.839, 1.451, 9.876], [4.669, 8.479, 6.492], [0.136, 2.778, 6.422], [9.543, 8.437, 6.719], [3.484, 8.286, 1.747], [1.553, 0.034, 7.253], [1.248, 1.679, 1.409], [5.173, 7.048, 0.113], [6.567, 4.286, 0.866], [7.494, 6.929, 8.49], [2.073, 2.333, 3.966], [8.759, 5.675, 5.891], [9.032, 7.783, 4.128], [9.138, 5.92, 0.278], [9.168, 0.537, 7.101], [6.301, 1.727, 1.74], [9.931, 2.388, 3.598], [3.891, 10.322, 7.929], [5.49, 1.248, 4.554], [1.571, 8.521, 5.582], [0.057, 0.421, 4.822], [5.214, 2.317, 8.401], [2.9, 4.796, 4.527], [6.345, 6.546, 6.178], [8.652, 0.327, 1.64], [0.907, 4.407, 1.714], [6.344, 0.29, 6.788], [1.444, 7.22, 0.495]]}}, "structure_relaxed_by_dft": {"cubic_cell_side_angstrom": 10.307, "positions_angstrom": {"Al": [[5.439, 0.362, 8.752], [0.205, 9.812, 6.272], [1.063, 8.07, 9.189], [2.435, 0.507, 8.638], [3.213, 6.802, 0.519], [2.99, 9.162, 6.705], [5.114, 0.302, 1.626], [9.838, 5.258, 9.121], [0.408, 2.995, 0.472], [3.694, 1.507, 4.173], [9.085, 3.682, 2.845], [0.849, 1.189, 3.343], [2.239, 5.948, 7.804], [3.032, 1.506, 0.8]], "Hf": [[7.763, 1.833, 0.504], [7.615, 6.301, 4.286], [3.908, 3.738, 9.185], [8.115, 9.266, 8.102], [1.928, 3.509, 5.866], [5.291, 7.204, 8.075], [8.682, 1.594, 5.066], [6.012, 3.51, 2.646], [7.98, 9.015, 2.753], [0.125, 6.958, 5.438], [4.493, 5.744, 5.183], [5.51, 2.158, 6.423], [10.297, 6.551, 1.837], [2.454, 8.597, 3.492], [7.179, 4.884, 7.086], [5.672, 9.572, 5.154], [7.042, 5.905, 0.005], [0.096, 10.089, 0.736], [9.375, 2.454, 7.996], [2.735, 4.158, 2.555], [5.234, 7.303, 2.335]], "O": [[3.086, 5.638, 9.467], [2.667, 4.005, 7.648], [6.043, 9.246, 2.022], [3.832, 6.127, 6.961], [9.147, 5.361, 3.149], [5.697, 5.065, 8.627], [1.174, 6.976, 3.486], [3.483, 9.967, 4.806], [1.229, 5.512, 6.225], [8.41, 4.268, 8.596], [3.665, 3.231, 0.911], [7.323, 0.791, 9.179], [7.242, 6.941, 1.824], [3.556, 2.247, 5.919], [0.528, 6.481, 8.423], [2.526, 2.04, 9.434], [0.406, 3.747, 9.183], [7.611, 3.207, 3.784], [4.313, 3.106, 3.403], [1.738, 9.771, 9.902], [1.106, 9.869, 2.612], [2.515, 7.922, 8.094], [7.706, 2.759, 6.624], [3.626, 0.787, 2.41], [5.868, 5.472, 3.473], [9.551, 8.394, 1.574], [9.063, 3.205, 1.175], [9.695, 8.963, 9.329], [5.65, 4.096, 5.912], [7.715, 0.001, 4.327], [4.494, 0.527, 0.028], [6.144, 8.967, 8.742], [3.696, 5.741, 1.91], [6.515, 8.035, 4.041], [4.049, 7.393, 4.073], [9.777, 1.492, 9.82], [4.68, 8.435, 6.49], [0.098, 2.77, 6.355], [9.421, 8.406, 6.641], [3.479, 8.259, 1.719], [1.544, 0.048, 7.223], [1.243, 1.692, 1.418], [5.165, 6.974, 0.116], [6.624, 4.093, 0.802], [7.403, 6.855, 8.44], [2.045, 2.312, 3.967], [8.715, 5.631, 5.858], [9.018, 7.718, 4.042], [9.106, 5.905, 0.256], [9.135, 0.559, 7.069], [6.238, 1.657, 1.773], [9.872, 2.371, 3.581], [3.911, 0.062, 7.829], [5.457, 1.201, 4.57], [1.534, 8.477, 5.569], [0.052, 0.41, 4.798], [5.23, 2.302, 8.414], [2.842, 4.787, 4.499], [6.301, 6.491, 6.101], [8.595, 0.405, 1.63], [0.95, 4.431, 1.622], [6.423, 0.236, 6.774], [1.423, 7.214, 0.49]]}}, "run_times": ["melt and quench on the learned potential PET-MAD-S 1.6 (with VASP's single points, to correct its pressure), 4 runs (98 atoms): 2,858 to 3,148 s each on 4 vCPUs (Intel Xeon).", "r²SCAN+rVV10 relaxation in VASP, 6 runs (98 to 103 atoms): 214 to 661 s each on 16 vCPUs (AMD EPYC, Intel Xeon).", "r²SCAN response to a field in VASP, 4 runs (98 to 103 atoms): 679 to 1,653 s each on 16 vCPUs (AMD EPYC).", "r²SCAN+rVV10 force constants in VASP, 4 runs (98 to 103 atoms): 515 to 835 s each on 16 vCPUs (AMD EPYC, Intel Xeon).", "r²SCAN+rVV10 elastic constants in VASP, 6 runs (98 to 103 atoms): 695 to 1,142 s each on 16 vCPUs (AMD EPYC, Intel Xeon).", "HSE06 levels in VASP, 4 runs (98 to 103 atoms): 125 to 181 s each on 16 vCPUs (AMD EPYC, Intel Xeon).", "r²SCAN optical spectrum in VASP, 4 runs (98 to 103 atoms): 430 to 606 s each on 16 vCPUs (AMD EPYC).", "melt and quench on the learned potential PET-MAD-S 1.6, 2 runs (103 atoms): 4,311 to 4,903 s each on 4 vCPUs (Intel Xeon)."]}